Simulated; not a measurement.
{"step": "Ru(C2H5)Cp(CO)2* → Ru(CH3CH)Cp(CO)2* + H*", "covered_by": "CO*, 12 in the cell, or 7.5 a nm²", "abbreviations": {"Cp": "cyclopentadienyl, C5H5"}, "face": "Ru(0001)", "about": "Part of a network of reactions for the thermal atomic layer deposition of Ru on itself. The slab was cut from the crystal at rev-vdW-DF2's lattice (a = 2.711, c = 4.276 Å), and is 6.4 Å thick, with its lowest 50% of atoms held. In rev-vdW-DF2's tests of this slab with Cl, CO and an adatom, a finer k-mesh than the energies' moved an energy of adsorption by up to 0.01 eV (0.5%), a wider cell (where the site was the same) by 0.01 eV (0.6%), and more held layers by 0.07 eV (3.3%), where the percentages are of those energies' mean size.", "method": "Plane-wave PAW DFT in our DFT code. rev-vdW-DF2 made the structures and vibrations, from starts that learned potentials proposed, and r²SCAN+rVV10, optB88-vdW and RPBE are single points on those structures. optB88-vdW is close kin to rev-vdW-DF2, so their agreement shows little. RPBE has no dispersion, so it binds large fragments too weakly, to the slab and to each other. A star marks what is adsorbed. Energies are electronic, with no zero-point energy unless they say so. PET-MAD ran with D3 dispersion. The slab is Ru100, with its lowest 50 atoms held, in a cell of 1.59 nm² by 25 Å, with a dipole correction. Its k-mesh is 2×2 shifted for structures and 3×3 shifted for energies, which are extrapolated from a Gaussian smearing of 0.2 eV. Each energy had a search for lower electronic states. rev-vdW-DF2's also tested for a magnet, and the other methods have spin only where it found one. In a bond or a structure the slab's atoms are marked (s) and the layer's (l), and z is from the slab's highest atom under the layer alone. Atoms count as bonded within 1.22 times the sum of their covalent radii plus 0.1 Å, and hollows of different stacking aren't told apart. Wavenumbers are with the slab held still, so by the reduced mass the stretch of a bond to one of its atoms is too low, by up to about half where that atom is much the lighter. The layer is held still too, so the stretch of a heavy atom's bond to one of its light atoms can be several times too low. The layer's copies are spectators, and whatever the equation names is added to them. Every structure has that same count, which stay whole on the slab but are arranged anew, and its energy is taken against the layer alone, as its own search arranged it, which needn't be the lowest way. What is added can squeeze the spectators into the rest of a small cell, which can cost more than on a wide face at this coverage. Only a metal atom that is added, bare or in a complex, may bond to spectators, and not if one of its ligands is their like. Any other bond to one counts as another species, and so as another step. Whether such a layer would form, or last at a process's temperature, isn't tested here. Each reactant and product is at its lowest found, in a cell of its own with the whole layer. But Ru(C2H5)Cp(CO)2* was sought by landing the free molecule, so a lower form may lie behind a barrier. A path may pass through such a form, and the values still count from the given one.", "the_layer_alone_in_rev-vdW-DF2": {"copies_by_their_bonds": {"C to 1 Ru": 9, "C to 3 Ru": 3}}, "search": "The learned potential PET-MAD began 18 scans and 40 guesses with the bonds half made, tried tops in 64 further arrangements of the spectators, and refined the lowest. DFT tried 3 of its lowest paths, and a lower one may exist. Moves between sites, of the spectators too, are taken to be faster than the step.", "known_errors": ["Against 15 barriers of small molecules on Ru, Rh, Ir and NiAl, derived from measurements (three are those of functionals that match molecular beams, one of them RPBE), the mean absolute error was 0.41 eV (46% of the mean size) in rev-vdW-DF2, 0.50 (55%) in r²SCAN+rVV10, 0.35 (39%) in optB88-vdW and 0.16 (18%) in RPBE. On average rev-vdW-DF2 put the 7 from the gas 0.56 eV (77%) too low, the 5 splittings on the surface 0.29 eV (31%) too low and the 3 recombinations 0.28 eV (22%) too high. In rev-vdW-DF2, 29 differences between them of over 0.2 eV (0.87 on average) were 58% off, and 86% had the right sign. So rev-vdW-DF2 missed our pass mark (0.2 eV and 25%, with differences under 50% off and 85% right in sign). RPBE met it. Trends between faces are barely tested. No measured case had a halogen, a precursor or a large ligand, or was on Mo or a silicide.", "In all 26 whole reactions that were checked against tabulated enthalpies (of metal halides, carbonyls and RuO₄), all four methods put the way from the gaseous precursor to the film too far uphill, by a mean 1.6 to 1.9 eV a molecule (47% to 57% of the mean size). Their spread doesn't show this error, and how it's shared among the steps is unknown.", "That check is of clean faces. Among spectators only two values were checked, water's binding among O on Ru and CO's barrier to burning among O on Rh (with 0.44 of a layer, against the measured 0.5), and the mean absolute error was 0.18 eV (20% of the mean size) in rev-vdW-DF2, 0.33 (37%) in r²SCAN+rVV10, 0.18 (21%) in optB88-vdW and 0.27 (30%) in RPBE. These are too few for a pass.", "A lower arrangement may exist. A fragment that is no step's reactant has seldom had such a start.", "Of 161 random states and tops on covered faces, a search twice as long from another seed found one lower by over 0.1 eV for 29 (18%), by 1.12 eV at most, and only a higher one for 25. It found one for 1 of the 2 that had none.", "In 14 random cases with no spin in the narrower cells, VASP's r²SCAN+rVV10 gave the saddles' heights over their two ends within 0.008 eV of this program's on average (1.0% of their mean size), and 0.04 eV at worst."], "outcome": "The top is a saddle that was converged on DFT's forces, with a negative curvature along its mode. DFT relaxations from its two sides gave the structures before and after it. Those could stop at 0.05 eV/Å, so either may be a shelf and no true minimum.", "top_above_the_reactants_eV": {"covered": {"rev-vdW-DF2": 0.3, "r²SCAN+rVV10": 0.33, "optB88-vdW": 0.48, "RPBE": 0.52, "range": "0.22 eV, 54% of their mean size (0.18 eV without RPBE)"}, "clean": {"rev-vdW-DF2": 0.29, "r²SCAN+rVV10": 0.25, "optB88-vdW": 0.35, "RPBE": 0.46}}, "top_above_the_free_molecule_eV": {"covered": {"rev-vdW-DF2": -2.2, "r²SCAN+rVV10": -2.6, "optB88-vdW": -1.81, "RPBE": 2.07, "range": "4.67 eV, 215% of their mean size (0.79 eV without RPBE)", "signs": "differ, but only by RPBE's"}, "clean": {"rev-vdW-DF2": -2.53, "r²SCAN+rVV10": -3.06, "optB88-vdW": -2.29, "RPBE": 0.12}}, "rise_of_the_top_from_the_clean_face_eV": {"rev-vdW-DF2": 0.33, "r²SCAN+rVV10": 0.46, "optB88-vdW": 0.49, "RPBE": 1.95, "range": "1.62 eV, 201% of their mean size (0.16 eV without RPBE)", "signs": "agree"}, "entrance": "PET-MAD pressed the molecule through the layer onto the slab and lifted it off in several ways, and DFT relaxed only the highest point of the lowest one or two, with the height of its centre held and springs that keep its bonds from stretching far, which can raise it. A point whose layer then moved by over 0.8 Å is passed over, so the easiest way in may be lower. It lay 4.8 Å from the slab, and at -0.03 eV against the free molecule in rev-vdW-DF2. So no clear barrier over the gas was seen, but the potential may hide one further in. The layer moved by up to 0.5 Å in that relaxation, so a point further in may lie higher.", "rates": {"about": "By transition-state theory, at kT/h over the highest in free energy of the top and the two sides, with no tunnelling, diffusion or count of equivalent paths. Where two fragments meet, a constant is per site, and is to be multiplied by both coverages. The adsorbate's atoms vibrate harmonically on a rigid slab, with imaginary modes and those under 50 cm⁻¹ raised to that, which understates the entropy of what is loosely bound. They leave out the layer's own vibrations and the entropy of its arrangements. The products apart have no energy here, so no rise to them is counted.", "°C": [200, 300, 400], "forward": {"rev-vdW-DF2_zero_point_change_to_the_top_eV": -0.13, "rev-vdW-DF2_prefactor_over_the_top_at_300_°C_per_s": "4.2e+12", "log10_rate_constant_per_s": {"rev-vdW-DF2": [10.7, 11.1, 11.4], "r²SCAN+rVV10": [10.5, 10.9, 11.2], "optB88-vdW": [8.8, 9.5, 10.0], "RPBE": [8.4, 9.2, 9.7], "range": [2.3, 1.9, 1.7], "range_without_RPBE": [1.9, 1.6, 1.4]}}, "from_the_gas": {"about": "Of an ideal gas that is trapped at every collision, and then either leaves or takes this step, on 15 sites a nm². It assumes a free way to where the path begins, which may be a ready hole in the layer, so the real chance may be orders of magnitude lower.", "collisions_per_site_and_s_at_10_Pa": [5100.0, 4600.0, 4300.0], "log10_chance_per_collision_if_the_way_in_is_free": {"rev-vdW-DF2": [0.0, 0.0, 0.0], "r²SCAN+rVV10": [0.0, 0.0, 0.0], "optB88-vdW": [0.0, 0.0, 0.0], "RPBE": [-28.5, -24.8, -22.1], "range": [28.5, 24.8, 22.1], "range_without_RPBE": [0.0, 0.0, 0.0]}}}, "in_rev-vdW-DF2": {"apart": {"Ru(C2H5)Cp(CO)2*": "Ru to 2 Ru; C to 2 Ru; O to 1 Ru (×2); C to 3 Ru", "H*": "H to 3 Ru"}, "along_the_path": {"before": {"eV_against_the_top_on_the_structures_mesh": -0.01, "parting_C2–H4_Å": 1.25, "bonded": "Ru to 3 Ru; C to 1 Ru (×2); H to 1 Ru; C to 3 Ru; O to 1 Ru"}, "top": {"eV_against_the_top_on_the_structures_mesh": 0.0, "parting_C2–H4_Å": 1.38, "bonded": "Ru to 3 Ru; C to 1 Ru (×2); H to 1 Ru; C to 3 Ru; O to 1 Ru"}, "after": {"eV_against_the_top_on_the_structures_mesh": -0.42, "parting_C2–H4_Å": 2.26, "bonded": "Ru to 3 Ru; C to 1 Ru (×2); H to 3 Ru; C to 3 Ru; O to 1 Ru"}}, "at_the_top": {"bonds_to_the_slab_Å": {"Ru1–Ru(s)": [2.73, 2.76, 2.84], "C2–Ru(s)": [2.27], "H4–Ru(s)": [1.76], "C19–Ru(s)": [2.04, 2.24, 2.29], "O20–Ru(s)": [2.23], "C21–Ru(s)": [1.93]}, "own_bonds_Å": {"Ru1–C2": 2.17, "C2–H4": 1.38, "C2–C5": 1.52, "Ru1–C9": 2.24, "Ru1–C11": 2.29, "C9–C11": 1.43, "Ru1–C13": 2.29, "C11–C13": 1.42, "Ru1–C15": 2.24, "C13–C15": 1.43, "Ru1–C17": 2.22, "C9–C17": 1.43, "C15–C17": 1.43, "Ru1–C19": 2.08, "C19–O20": 1.24, "Ru1–C21": 2.14, "C21–O22": 1.21}, "bader_charge_e": -0.38, "bader_charges_e": {"Ru1": 0.68, "C2": -0.26, "C5": 0.03, "C9": -0.08, "C11": -0.07, "C13": -0.08, "C15": -0.08, "C17": -0.08, "C19": 0.42, "O20": -1.05, "C21": 0.6, "O22": -1.09}, "work_function_eV": {"the_layer_alone": 6.45, "with_it": 5.56}, "wavenumbers_cm-1": "255i 74 77 91 94 110 141 158 172 175 219 223 275 293 298 303 326 332 338 354 378 383 402 492 543 557 563 573 623 807 815 830 846 882 939 942 951 987 998 1005 1006 1053 1055 1073 1112 1242 1248 1343 1350 1359 1404 1416 1426 1429 1447 1550 1594 2939 2944 2995 3048 3138 3142 3152 3165 3200", "to_the_nearest_spectators_Å": ["H16–O(l) 2.33", "H14–O(l) 2.35", "H14–O(l) 2.47"], "structure_Å": "Ru1 0.00 0.00 2.32; C2 1.59 -1.47 2.38; H3 1.14 -2.47 2.49; H4 2.48 -1.78 1.37; C5 2.69 -1.27 3.41; H6 3.18 -0.29 3.32; H7 3.46 -2.05 3.31; H8 2.28 -1.37 4.42; C9 -0.24 -0.43 4.51; H10 0.10 -1.35 4.96; C11 -1.55 -0.20 4.00; H12 -2.37 -0.93 3.98; C13 -1.62 1.13 3.50; H14 -2.49 1.60 3.07; C15 -0.34 1.74 3.70; H16 -0.07 2.76 3.43; C17 0.51 0.78 4.34; H18 1.54 0.95 4.64; C19 1.54 1.13 1.50; O20 2.54 1.63 2.04; C21 -1.20 -1.63 1.65; O22 -1.70 -2.59 2.20; Ru(s) -1.13 -0.74 -0.05; Ru(s) 1.61 -0.78 0.22; Ru(s) 0.26 1.55 -0.04; Ru(s) 3.00 1.60 -0.13; O(l) 0.28 4.89 2.57; O(l) -2.46 3.92 2.73; O(l) -4.96 1.62 2.98"}}, "notes": ["In RPBE the reactant lies above the free molecule at this structure, so barriers and rates from that state mean little there."], "run_times": ["a search for a fragment's layers with the learned potential PET-MAD (162 atoms): 6,387 s on 16 vCPUs (Intel Xeon).", "anneals by molecular dynamics, and relaxations with a learned potential, and not DFT (124 atoms): 108 s on one shared H100.", "relaxations with a learned potential, and not DFT (124 atoms): 2 s on one shared H100.", "rev-vdW-DF2 relaxation of a slab in our DFT code, 4 runs (124 atoms): 232 to 694 s each on 16 vCPUs (AMD EPYC).", "rev-vdW-DF2 single point on a slab in our DFT code, with a search for lower electronic states, 3 runs (124 to 146 atoms): 62 to 3,045 s each on 16 vCPUs (AMD EPYC, Intel Xeon).", "a search for a fragment's poses with the learned potential PET-MAD (122 atoms): 853 s on 16 vCPUs (AMD EPYC).", "a search for a step's saddles with the learned potential PET-MAD, 2 runs (122 to 146 atoms): 902 to 1,866 s each on 16 vCPUs (AMD EPYC).", "a search for a fragment's poses among spectators with the learned potential PET-MAD (146 atoms): 2,066 s on 16 vCPUs (Intel Xeon).", "rev-vdW-DF2 search for a saddle and its ends in our DFT code, with the learned potential PET-MAD choosing the steps (146 atoms): 1,915 s on 16 vCPUs (AMD EPYC).", "r²SCAN+rVV10 single point on a slab in our DFT code, with a search for lower electronic states, 2 runs (124 to 146 atoms): 342 to 1,255 s each on 16 vCPUs (AMD EPYC, Intel Xeon).", "optB88-vdW single point on a slab in our DFT code, with a search for lower electronic states, 2 runs (124 to 146 atoms): 107 to 134 s each on 16 vCPUs (AMD EPYC).", "RPBE single point on a slab in our DFT code, with a search for lower electronic states, 2 runs (124 to 146 atoms): 161 to 328 s each on 16 vCPUs (Intel Xeon).", "rev-vdW-DF2 force constants of an adsorbate by finite differences in our DFT code, 4 runs (146 atoms): 1,103 to 3,913 s each on 16 vCPUs (AMD EPYC, Intel Xeon)."]}